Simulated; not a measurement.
{"formula": "Y2Mo3O12", "space_group": "C2/c", "property": "refractive index and optical absorption", "method": {"name": "r²SCAN by independent particles, moved to HSE06's gap, without excitons, local fields, phonons or spin–orbit coupling", "program": "dft", "known_error": "In our tests on 54 crystals with direct gaps over 1.2 eV, it missed the refractive index measured below the gap by 3% on average, while Abbe numbers were about a quarter too high, and absorption near the edge was often only half the measured."}, "notes": ["The onsets share the error of HSE06's gap. In our tests on 35 oxides of early transition metals to which it gave over 4 eV, HSE06's gap was always wider than the measured one, mostly an edge of absorption, by 1.0 eV on average.", "The remaining notes are on the crystal's structure and ground state.", "In a wide-gap oxide of Ti, V, Nb, Ta, Mo or W, the gap in r²SCAN is typically 0 to 15% below the measured edge of absorption, by our tests."], "structure": {"cell": {"a": 7.497, "b": 11.298, "c": 11.361, "beta": 109.1}, "sites": [["Y", "8f", 0.1667, 0.1229, 0.0907], ["Mo", "4e", 0, 0.8707, 0.25], ["Mo", "8f", 0.1487, 0.3886, 0.5598], ["O", "8f", 0.0523, 0.4622, 0.9144], ["O", "8f", 0.0526, 0.2823, 0.4462], ["O", "8f", 0.1282, 0.2079, 0.8907], ["O", "8f", 0.1368, 0.0454, 0.4569], ["O", "8f", 0.17, 0.04, 0.7199], ["O", "8f", 0.2363, 0.3139, 0.704]], "relaxed_in": "r²SCAN", "starting_structure": "a guess, made by putting other elements into another crystal's structure, and relaxing or resizing it with learned potentials"}, "values": {"refractive_index_at_long_wavelengths": 2.11, "electronic_permittivity": 4.47, "refractive_index_at_589_nm": 2.17, "refractive_index_at_589_nm_by_polarisation": {"along b": 2.12, "at 27° from c": 2.18, "at 46° from a": 2.22}, "birefringence_at_long_wavelengths": 0.094, "birefringence_at_589_nm": 0.104, "abbe_number": 26, "onset_of_direct_absorption_at_1_per_μm_eV": 4.79, "onset_above_band_gap_eV": 0.16, "onset_of_direct_absorption_at_10_per_μm_eV": 4.95, "direct_absorption_at_589_nm_per_μm": 0, "efficiency_of_an_ideal_solar_cell_0.5_μm_thick_by_direct_absorption_percent": 0.0}, "measured": ["Measured on Y2(MoO4)3 (phase not stated): refractive index 2.031 (at 589 nm).", "Measured on Y2(MoO4)3 (phase not stated): refractive index 2.03 (at 589 nm, in the basal plane)."], "ground_state": {"method": "r²SCAN", "program": "dft", "energy_above_hull_meV_per_atom": 0, "magnetic_order": "none"}, "notes_on_the_results": {"notes": ["Every transition is moved up by 1.06 eV, which makes the least direct gap 4.68 eV, as in HSE06. The band gap in HSE06 is 4.63 eV, and without phonons nothing is absorbed between the two.", "The transition across r²SCAN's least direct gap, at Γ, is forbidden or nearly so: its Kane energy 2|p|²/m is under 0.01 eV. The first transition at that point whose mean Kane energy is 1 eV or more lies 0.84 eV higher.", "The polarisations' onsets lie close together: their spread, from where one reaches 1 per μm to where all do, is 0.04 eV.", "Up to 12 eV, the mean ε₂, smoothed by 0.1 eV, has peaks of 6.4 at 5.7 eV and 5.9 at 8.7 eV."]}, "run_times": {"this_property": ["HSE06 single point with band energies (34 atoms, 12 k-points, bands at 5 k-points): 32 s on 16 vCPUs (AMD EPYC).", "r²SCAN single point with independent-particle optics (34 atoms, 45 k-points, 285 bands, k·p interpolation between the k-points): 70 s on 16 vCPUs (AMD EPYC).", "r²SCAN single point with independent-particle optics (34 atoms, 45 k-points, 1 k-point for the optics, 108 empty bands): 22 s on 16 vCPUs (AMD EPYC).", "Together these used 33 vCPU-minutes."]}}